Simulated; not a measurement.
{"material": "amorphous Zr₅₃Ba₄₇ oxynitride with 30% N", "nominal_atomic_percent": {"Ba": 20.17, "N": 17.13, "O": 39.96, "Zr": 22.74}, "how_its_cells_were_made": "The learned potential PET-MAD-S 1.6 cooled 6 melts of about 102 atoms (starting temperature 4100 to 4400 K) at 90 to 98 K/ps, with its pressure corrected to DFT's, to 45% of their starting temperature, and then to 300 K in a few ps. VASP, in r²SCAN+rVV10 without spin, then relaxed each glass's atoms and volume at 0 K. Springs kept the hot anions from pairing. So fast a quench leaves more disorder than a real glass has, and the composition may really crystallise or unmix.", "cell": "Number 1 of 6. One cell's values scatter about the glass's.", "atoms_in_the_cell": {"Ba": 21, "N": 18, "O": 42, "Zr": 24}, "structure": {"method": "A learned potential's quench, last relaxed in r²SCAN+rVV10 by our DFT code.", "cubic_cell_side_angstrom": 12.27, "positions_angstrom": {"Ba": [[10.76, 4.74, 3.08], [5.52, 10.37, 6.53], [1.12, 2.04, 11.01], [9.48, 2.11, 9.01], [1.21, 8.53, 3.58], [1.92, 8.6, 7.16], [11.8, 8.45, 10.01], [3.02, 4.2, 1.19], [0.17, 5.79, 0.19], [8.37, 8.79, 4.15], [7.35, 8.94, 10.83], [4.81, 7.03, 4.66], [3.04, 1.94, 7.86], [6.78, 3.53, 2.88], [12.14, 11.66, 7.56], [8.95, 10.19, 7.31], [1.6, 2.16, 3.67], [3.73, 10.84, 10.0], [3.58, 6.29, 9.86], [6.26, 1.67, 6.01], [7.39, 11.84, 1.97]], "N": [[10.06, 2.26, 6.37], [11.42, 1.08, 3.54], [8.48, 4.2, 10.75], [5.15, 4.03, 10.61], [6.94, 2.62, 0.3], [7.96, 4.55, 7.75], [8.99, 11.73, 9.63], [1.15, 0.65, 1.06], [2.96, 11.94, 3.3], [3.41, 9.72, 5.05], [9.65, 11.61, 4.88], [0.53, 8.93, 0.74], [3.84, 8.39, 2.23], [10.92, 11.4, 1.19], [0.16, 6.78, 5.28], [10.8, 4.87, 7.7], [8.79, 7.32, 8.88], [6.97, 6.78, 12.12]], "O": [[1.06, 1.27, 6.14], [9.47, 2.2, 2.08], [8.5, 4.77, 1.35], [4.1, 1.92, 0.79], [2.59, 4.81, 3.82], [0.53, 10.78, 5.12], [11.28, 8.93, 7.42], [12.15, 2.56, 8.75], [5.0, 11.32, 1.55], [12.13, 11.47, 10.7], [8.83, 3.75, 4.41], [5.27, 5.1, 1.24], [10.18, 1.43, 11.74], [9.27, 6.46, 5.93], [6.49, 1.93, 9.24], [8.52, 8.96, 1.51], [1.53, 4.55, 10.52], [5.85, 6.13, 8.49], [3.51, 1.19, 10.36], [10.9, 9.3, 3.24], [7.24, 12.16, 7.32], [3.02, 6.56, 6.24], [4.93, 3.52, 7.28], [2.68, 10.74, 0.13], [10.4, 7.0, 1.32], [7.54, 1.25, 3.86], [1.46, 4.13, 7.24], [12.14, 3.32, 1.25], [11.24, 5.77, 10.32], [2.24, 11.16, 7.61], [6.05, 0.02, 11.17], [4.09, 0.43, 6.05], [6.09, 10.36, 9.05], [0.55, 6.69, 8.24], [9.97, 9.59, 11.51], [2.96, 6.56, 0.27], [6.92, 8.21, 6.27], [6.73, 7.02, 2.69], [2.17, 8.56, 10.4], [6.24, 10.2, 3.91], [4.7, 8.44, 11.74], [0.06, 3.85, 4.95]], "Zr": [[6.11, 4.01, 8.7], [6.61, 4.69, 11.87], [7.48, 6.73, 7.47], [11.35, 1.35, 1.53], [5.09, 7.18, 1.04], [7.0, 12.15, 9.32], [9.44, 5.46, 9.44], [0.62, 11.07, 0.33], [0.33, 4.82, 8.91], [10.19, 11.6, 11.27], [10.58, 9.09, 1.25], [9.5, 1.48, 4.41], [9.31, 4.33, 6.29], [1.64, 5.33, 5.51], [5.24, 1.87, 11.24], [3.31, 0.12, 1.33], [4.4, 10.19, 3.17], [11.28, 11.26, 3.85], [11.18, 6.97, 6.81], [2.61, 8.59, 0.12], [8.23, 6.84, 1.36], [12.08, 2.76, 6.61], [2.55, 11.54, 5.38], [8.89, 2.97, 0.23]]}}, "density": {"method": "The volume that VASP's r²SCAN+rVV10 gave after the learned potential's quench.", "known_error": "It was 4% from the measured density (root mean square) in 45 oxide glasses and dense films.", "g_per_cm3": 5.39}, "thermal_conductivity": {"method": "Calculated by the harmonic theory of Allen and Feldman, in r²SCAN+rVV10 without spin, by our plane-wave PAW DFT code. That relaxed the cell's atoms again at its volume, to 0.003 eV/Å, and found its force constants by perturbation theory, at 500 eV and Γ. They were interpolated to 4×4×4 wavevectors, with the long-ranged forces of the Born charges. A mode's diffusivity sums its couplings to the others by the heat flux, and we gave that sum's delta function a Gaussian's standard deviation of 0.84 meV, which is four spacings of the lower half of the modes. The modes have Bose–Einstein statistics, and the structure is frozen at every temperature. Anharmonicity, the long free paths of sound waves, any electrons' heat and a film's interfaces are left out.", "known_error": "It usually reads low, and it failed its check on films. For about 55 bulk oxide glasses at room temperature, it gave a median 0.8 of the measured value, and 0.65 to 1.1 for eight in ten. About a quarter of those were measured as diffusivities, which we multiplied by our own heat capacities. For 19 oxide and nitride films the median was 0.8 too, but that range was 0.5 to 1.6, and it predicted the changes between one laboratory's films no better than assuming none. In–Zn and In–Ga–Zn oxides read 0.45 to 0.75, and no oxide of Hf or Zr could be checked. Other temperatures are nearly unchecked, and the cold values can be much lower still, as Si₃N₄'s was at 100 K.", "at_300_k_w_per_m_k": 0.577, "along_x_y_and_z_at_300_k_w_per_m_k": [0.587, 0.595, 0.547], "by_temperature_w_per_m_k": {"100 K": 0.332, "150 K": 0.431, "200 K": 0.499, "250 K": 0.545, "300 K": 0.577, "400 K": 0.614, "500 K": 0.635, "600 K": 0.646}}, "dielectric_response": {"method": "Perturbation theory in r²SCAN+rVV10 by our DFT code, on a shifted 2×2×2 mesh, with the ions' part from the harmonic modes at Γ. One soft mode can dominate that part in a cell.", "known_error": "These weren't themselves checked against measurements. In 356 oxide cells both constants were a median 2% above those of a method in VASP, whose static constant erred by about 25% against measured oxides. That one was 1.6 to 1.8 times too high for five of nine films with much La or Zr, and only 0.4 to 0.6 of the four highest measured constants, those of Nb₂O₅, SrTa₂O₆, LaLuO₃ and a bismuth borate.", "electronic_dielectric_constant": 4.6, "static_dielectric_constant": 21.2, "mean_born_charges_e": {"Ba": 2.8, "N": -3.01, "O": -2.56, "Zr": 4.29}}, "run_times": ["r²SCAN+rVV10 relaxation, perturbation theory with a field and Allen–Feldman sums in our DFT code (105 atoms): 900 s on 16 vCPUs (AMD EPYC)."]}